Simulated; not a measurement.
{"reaction": "ScCl → Sc + Cl", "what": "Loss of Cl from scandium monochloride as a radical, in the gas", "about": "Each species is calculated as one uncharged molecule in vacuum, in its lowest form found, whatever its form in a real solid, liquid or vapour. Molecules are chosen to fill series, and some have never been made.", "series": ["Loss of Cl from MCl as a radical, in the gas", "Loss of X from ScX as a radical, in the gas", "Loss of Cl from ScClₙ as a radical, in the gas"], "method": {"program": "The DFT code, in Gaussian basis sets, with all electrons and scalar relativity (X2C).", "structures": "Shapes, conformers and spins were searched with the learned potential OrbMol-v2. The lowest few of each spin were then relaxed in PBE0-D3(BJ), which also gave the harmonic vibrations. That used x2c-TZVPPall on C and H, and the energies' basis on other atoms.", "energies": "Single points on those structures, each with a search for lower electronic states, in x2c-TZVPPall (quadruple zeta from K on) with added diffuse functions, and with no counterpoise correction. Open shells are unrestricted, and so is a singlet where that lowers it. Each species has the spin that is lowest in ωB97M-V, which is the main method. ωB97M(2) is a double hybrid. Its second-order term can fail badly for a partly filled d shell, above all in the first row.", "CCSD(T)": "On restricted Hartree–Fock orbitals, in x2c-TZVPPall, plus MP2's change on going to x2c-QZVPPall with added diffuse functions. Hf to Hg instead have cc-pwCVTZ-PP and cc-pwCVQZ-PP, with core potentials. The valence is correlated, with any shells just under it, and the rest is frozen. It isn't extrapolated to a complete basis. Where CCSD(T)'s reference wasn't Hartree–Fock's lowest determinant, both runs of MP2 kept that reference, by maximum overlap. ", "thermal_terms": "An ideal gas at 1 bar, of rigid rotors with PBE0-D3(BJ)'s unscaled harmonic vibrations. The entropy of modes under about 100 cm⁻¹ is damped by Grimme's formula. Only one conformer counts, so entropies and free energies of floppy molecules are rough. All the methods share these terms, and the spin–orbit shift.", "charges_and_bond_orders": "Intrinsic charges and spin populations come from the DFT code's own form of intrinsic atomic orbitals, and bond orders are Wiberg–Mayer indices in similar orbitals.", "spin_orbit_coupling": "Only degenerate radicals' first-order lowering is counted, from their PBE0 orbitals, or for a free atom from the DFT code's built-in PBE atom."}, "check_against_measurements": "This reaction counts as unchecked, as the check had too few cases like it. On 30 measured transition metals' bond enthalpies (nearly all to F, Cl or methyl, and none of them to Zr or Hf), ωB97M-V is off by a mean of 18 kJ/mol (4.8%), and passes the marks that were set beforehand.", "check_of_the_search": "Of 139 random reactions that were searched again, with 2.5 times the effort and other random starts, 0 of 263 species and 2 of 32 saddles came out over 4 kJ/mol lower. The largest fall in a barrier was 41 kJ/mol (13%). The reaction enthalpies moved by a mean of 0.1 kJ/mol (0.04%). That leaves out 1 whose repeat hadn't ended.", "doubts": ["Some of these results are doubtful; see the notes after them."], "products_less_reactants": {"enthalpy_at_298_K_kJ_per_mol": {"ωB97M-V": 439.8, "PBE0-D3(BJ)": 451.8, "r²SCAN-D4": 481.0, "ωB97M(2)": 427.7, "CCSD(T)": 437.5}, "agreement": "The 5 values agree on its sign. They span 53 kJ/mol, or 12% of ωB97M-V's.", "its_parts_kJ_per_mol": {"ωB97M-V electronic energy": 443.4, "spin–orbit shift": -5.0, "PBE0-D3(BJ) zero-point energy": -2.5, "heating to 298 K": 3.9}, "PBE0-D3(BJ)_entropy_at_298_K_J_per_mol_K": 105, "ωB97M-V_Gibbs_energy_at_1_bar_kJ_per_mol": {"298 K": 408, "500 K": 387, "700 K": 365}, "D3(BJ)_dispersion's_part_of_PBE0's_value_kJ_per_mol": 3.3}, "the_broken_bond_in_PBE0-D3(BJ)": {"ligand": "Cl", "distances_Å": {"Sc–Cl": 2.251}, "bond_order": 1.02, "relaxed_force_constant_N_per_m": 208, "ligand's_intrinsic_charge_e": -0.44, "ligand's_Bader_charge_e": -0.71, "electronic_energy_to_part_the_unrelaxed_fragments_kJ_per_mol": 454, "their_relaxation_afterwards_kJ_per_mol": {"the rest": 0, "the ligand": 0}}, "ceilings_on_the_rate": {"method": "A rough ceiling, as no path was searched: the equilibrium constant, times the rate at which the two products would rejoin if every collision of hard spheres 5 Å across did so, and at most kT/h. A barrier to rejoining, a change of spin or the need to line up makes the real rate lower, perhaps by powers of ten. It's the forward rate alone, in the high-pressure limit, so a small molecule at a reactor's pressure can be far slower, and a surface far faster. The rates aren't checked against measurements, and an error of 10 kJ/mol changes one 8-fold at 300 °C. The methods share their entropies, whose error can be tenfold too, and isn't in the spread.", "200 °C": {"log10_of_the_rate_per_s": {"ωB97M-V": -33.1, "PBE0-D3(BJ)": -34.4, "r²SCAN-D4": -37.6, "ωB97M(2)": -31.8, "CCSD(T)": -32.8}, "spread_across_methods_in_powers_of_ten": 5.9, "in_ωB97M-V": {"set_by": "the products' parting", "ΔH_kJ_per_mol": 441, "log10_of_the_prefactor_of_exp(−ΔH/RT)_per_s": 15.6}}, "300 °C": {"log10_of_the_rate_per_s": {"ωB97M-V": -24.6, "PBE0-D3(BJ)": -25.7, "r²SCAN-D4": -28.4, "ωB97M(2)": -23.5, "CCSD(T)": -24.4}, "spread_across_methods_in_powers_of_ten": 4.9, "in_ωB97M-V": {"set_by": "the products' parting", "ΔH_kJ_per_mol": 442, "log10_of_the_prefactor_of_exp(−ΔH/RT)_per_s": 15.7}}, "400 °C": {"log10_of_the_rate_per_s": {"ωB97M-V": -18.7, "PBE0-D3(BJ)": -19.6, "r²SCAN-D4": -21.9, "ωB97M(2)": -17.7, "CCSD(T)": -18.5}, "spread_across_methods_in_powers_of_ten": 4.1, "in_ωB97M-V": {"set_by": "the products' parting", "ΔH_kJ_per_mol": 443, "log10_of_the_prefactor_of_exp(−ΔH/RT)_per_s": 15.7}}}, "species": [{"species": "ScCl", "name": "scandium monochloride", "formula": "ClSc", "spin": "singlet", "⟨S²⟩_in_ωB97M-V": 0.411, "spins_tried": ["singlet", "triplet"], "electronic_energies_of_other_low_spins_over_this_one_kJ_per_mol": {"triplet": {"ωB97M-V": 7.0, "PBE0-D3(BJ)": -9.9, "r²SCAN-D4": -7.5, "ωB97M(2)": -2.6}}, "starts_relaxed": {"by the learned potential": 18, "by DFT, until clearly higher": 2}, "in_PBE0-D3(BJ)": {"bonds_to_the_centre": [{"ligand": "Cl", "count": 1, "distances_Å": {"Sc–Cl": 2.251}, "bond_order": 1.02, "relaxed_force_constant_N_per_m": 208, "ligand's_intrinsic_charge_e": -0.44}], "centre's_charge_e": {"intrinsic": 0.44, "Bader": 0.71}, "centre's_intrinsic_spin_population": 0.0, "dipole_moment_D": 3.46, "highest_filled_level_eV": -4.97, "orbital_gap_eV": 2.84, "zero_point_energy_kJ_per_mol": 2.5, "entropy_at_298_K_J_per_mol_K": 235, "strongest_harmonic_infrared_bands_[cm⁻¹,km/mol]": [[422, 80]], "atoms_Å": "Sc 0.000 0.000 0.000; Cl 0.051 0.831 2.092"}}, {"species": "Sc", "name": "scandium atom", "formula": "Sc", "spin": "doublet", "⟨S²⟩_in_ωB97M-V": 0.754, "spins_tried": ["doublet", "quartet"], "in_PBE0-D3(BJ)": {"centre's_intrinsic_spin_population": 1.0, "dipole_moment_D": 0.0, "highest_filled_level_eV": -4.58, "orbital_gap_eV": 2.91, "zero_point_energy_kJ_per_mol": 0.0, "entropy_at_298_K_J_per_mol_K": 175, "atoms_Å": "Sc 0.000 0.000 0.000"}}, {"species": "Cl", "name": "chlorine atom", "formula": "Cl", "smiles": "[Cl]", "spin": "doublet", "⟨S²⟩_in_ωB97M-V": 0.752}], "notes_on_the_results": {"doubts": ["In ωB97M-V, ScCl is a mixture of spins (⟨S²⟩ is 0.41, against 0.00 for a pure singlet), and its energy isn't corrected for that.", "The methods disagree on the spin of ScCl: the triplet is lower in PBE0-D3(BJ) and r²SCAN-D4 and ωB97M(2). Every value is for the singlet.", "The DFT code warned of Sc in CCSD(T) (reference not lowest), so that method's value is less sure."]}, "run_times": ["search over shapes, conformers and spins, with the learned potential OrbMol-v2 (2 atoms): 13 s on 4 vCPUs (AMD EPYC).", "PBE0-D3(BJ) relaxations and vibrations, in the DFT code, 3 runs (1 to 2 atoms): 5 to 155 s each on 4 vCPUs (AMD EPYC, Intel Xeon).", "single points in four functionals, with PBE0's charges and bond orders, in the DFT code, 4 runs (1 to 2 atoms): 7 to 130 s each on 4 vCPUs (AMD EPYC, Intel Xeon).", "CCSD(T) in a triple-zeta basis, and MP2 in a quadruple-zeta one, in the DFT code, 4 runs (1 to 2 atoms): 4 to 19 s each on 4 vCPUs (AMD EPYC).", "PBE0-D3(BJ) single points of the two unrelaxed fragments, in the DFT code (1 atoms): 7 s on 4 vCPUs (AMD EPYC)."]}